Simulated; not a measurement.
{"formula": "NaCa2EuF8", "space_group": "I4/mmm", "property": "orbital make-up of the electronic states", "method": {"name": "r²SCAN, with Löwdin's projections of the states", "program": "our DFT code", "known_error": "In our tests on 61 crystals, our DFT code and VASP agreed within 0.05 eV on a centre and 1 point on a share nine times in ten, but another choice of orbitals often changes a share by 10 to 60% of itself, and typically moves a centre by 0.1 eV, or by 0.3 for an early metal's d and 0.7 for a metal's p."}, "notes": ["Our DFT code projects the states on free atoms' orbitals, made orthogonal by Löwdin's method, and our own script averages over energy, so counts and shares are approximate.", "A shell's centre is the mean energy of the middle 80% of its filled states, over all its element's atoms, and its marks are the means around their 10% and 90% points. Its count includes its share of the bonds, so a formally empty shell has one too.", "What a shell has below the lowest energy that is counted, as in the 2s bands of N, O and F, is left out, so its count can be short.", "Energies are from the valence-band top, and states are counted down to −12 eV. A shell may have gaps between its marks, so its centre is a mean and needn't be a level. Weight in a distant band can pull a mark far out, and the centre too.", "The shares of the highest filled and the lowest empty state are means over any states that are degenerate with them. Those within 0.3 eV can differ, since a flatter band nearby can outweigh that state.", "The rest of the states lies in shells that aren't named, such as most elements' outer s, or in no orbital, as between the atoms. Most metals' empty p shells aren't projected on, so their neighbours' counts and shares take in part of that weight.", "The empty d shell of Ca is projected on for the shares, and not for the counts.", "The d shells of Ca and Eu are wide enough to take in part of the neighbours' states, so their weight in the filled states can be too high.", "These states are calculated without spin–orbit coupling, which would split Eu 4f.", "The remaining notes are on the crystal's structure and ground state.", "r²SCAN puts Eu's filled 4f levels too high, which narrows the gap of a compound of divalent Eu or closes it, and its volume can be 5% too small. It also binds trivalent Eu too weakly, by about 0.6 eV for each Eu atom beyond its usual error, in our test against measurement.", "Beside the open 4f shell of trivalent Ce, Eu or Yb, the gap in r²SCAN usually opens at the 4f levels, and was 4 to 8 times too narrow in our tests on five oxides.", "r²SCAN can choose the wrong magnetic order, or give one to a crystal that really has none."], "caution": "The crystal's structure or ground state is in some doubt; see the notes after the results.", "values": {"filled_shells": {"Eu 5d": {"electrons_per_atom": 0.9, "centre_eV": -3.45, "lower_mark_eV": -3.9, "upper_mark_eV": -2.6}, "Eu 4f": {"electrons_per_atom": 6.1, "centre_eV": -0.53, "lower_mark_eV": -1.6, "upper_mark_eV": 0.0}, "F 2p": {"electrons_per_atom": 5.7, "centre_eV": -2.6, "lower_mark_eV": -3.6, "upper_mark_eV": -1.7}}, "shares_within_0.3_eV_of_the_valence_band_top_percent": {"Eu 4f": 92, "F 2p": 7, "the rest": 1}, "shares_within_0.3_eV_of_the_conduction_band_bottom_percent": {"Eu 4f": 90, "F 2p": 9, "the rest": 1}, "shares_of_the_highest_filled_state_percent": {"Eu 4f": 88, "F 2p": 11, "the rest": 1}, "shares_of_the_lowest_empty_state_percent": {"Eu 4f": 92, "F 2p": 7, "the rest": 1}, "other_spins_edge_below_the_valence_band_top_eV": 1.33, "other_spins_edge_above_the_conduction_band_bottom_eV": 3.8, "top_and_bottom_have_opposite_spins": false}, "structure": {"cell": {"a": 5.459, "c": 10.897}, "sites": [["Na", "2a", 0, 0, 0], ["Ca", "4d", 0, 0.5, 0.25], ["Eu", "2b", 0, 0, 0.5], ["F", "16m", 0.2432, 0.2432, 0.374]], "relaxed_in": "r²SCAN", "starting_structure": "a calculated one, made by putting other elements into a structure from the Materials Project or the Crystallography Open Database and relaxing it with the learned potential PET-OMat"}, "ground_state": {"method": "r²SCAN", "program": "our DFT code", "energy_above_hull_meV_per_atom": 0, "magnetic_order": "ferromagnetic", "kind_of_order_is_decided_in_this_method": false}, "notes_on_the_results": {"notes": ["The remaining notes are on the crystal's structure and ground state.", "Its Eu has a moment of about 6 μB, which marks it as trivalent, or nearly so. The real trivalent ion has no moment in its ground state, since its orbital moment, which is left out here, cancels its spin. r²SCAN also puts its one empty majority-spin 4f level at or just above the Fermi level, which closes any real gap or makes it far too narrow.", "The magnetic order is undecided, since the lowest states are too close to rank with confidence.", "The gap depends on the order: in r²SCAN and on the same k-points, another state, with opposed spins and no net moment, has a gap that is 0.06 eV wider."]}, "run_times": {"this_property": ["Our DFT code, r²SCAN single point with density of states, 2 runs (12 atoms, 5×5×5 k-mesh, 12×12×12 k-mesh for the density of states, spin-polarised): 18 to 24 s each on 16 vCPUs (AMD EPYC).", "Of these, the runs added for the analysis of the shells (methods run: r²SCAN) used 4.8 vCPU-minutes.", "Of these, the runs added for the analysis of the band edges (methods run: r²SCAN) used 6.4 vCPU-minutes.", "A calculation may also rest on runs that weren't added for it."]}}